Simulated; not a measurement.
{"formula": "Tl2UO4", "space_group": "I4/mmm", "property": "refractive index and optical absorption", "method": {"name": "r²SCAN with spin–orbit coupling, by independent particles, with the shift that would give HSE06's gap without the coupling, and without excitons, local fields or phonons", "program": "dft", "known_error": "In our tests it missed 15 measured gaps of compounds of Tl, Pb or Bi by 0.4 eV on average, mostly too low, and eight refractive indices were 4% too high."}, "notes": ["Each transition is smeared by 0.1 eV, which limits how well an onset is placed.", "The remaining notes are on the crystal's structure and ground state.", "Where empty 5f levels set the gap, that in r²SCAN can be far narrower than a hybrid functional's, and we haven't tested it against measurement.", "With spin–orbit coupling a gap in r²SCAN is usually too narrow, so it needn't be nearer the real one than the gap without."], "caution": "Some of these results are doubtful; see the notes after them.", "values": {"refractive_index_at_long_wavelengths": 2.21, "electronic_permittivity": 4.87, "refractive_index_at_589_nm": 2.29, "refractive_index_at_589_nm_by_polarisation": {"across c": 2.26, "along c": 2.34}, "birefringence_at_long_wavelengths": 0.084, "birefringence_at_589_nm": 0.08, "abbe_number": 20, "onset_of_direct_absorption_at_1_per_μm_eV": 3.54, "onset_above_band_gap_eV": 0.88, "onset_of_direct_absorption_at_10_per_μm_eV": 4.23, "direct_absorption_at_589_nm_per_μm": 0, "efficiency_of_an_ideal_solar_cell_0.5_μm_thick_by_direct_absorption_percent": 1.2}, "structure": {"cell": {"a": 4.354, "c": 13.865}, "sites": [["Tl", "4e", 0, 0, 0.3463], ["U", "2a", 0, 0, 0], ["O", "4c", 0, 0.5, 0], ["O", "4e", 0, 0, 0.1386]], "relaxed_in": "r²SCAN", "starting_structure": "a calculated one from the Materials Project"}, "ground_state": {"method": "r²SCAN", "program": "dft", "energy_above_hull_meV_per_atom": 13, "magnetic_order": "none"}, "notes_on_the_results": {"notes": ["Every transition is moved up by 1.55 eV, which without the coupling would make the least direct gap 3.36 eV, as in HSE06. The coupling narrows r²SCAN's least direct gap by 0.20 eV, to 1.61 eV, which the shift makes 3.15 eV. It narrows r²SCAN's band gap by 0.39 eV, and the same change turns the 3.06 eV in HSE06 into 2.66 eV.", "Direct absorption that is under 1 per μm, but can still matter in a thick piece, begins at the least direct gap of 3.15 eV.", "Some polarisation reaches 1 per μm at 3.50 eV, and at 3.58 eV all of them do, a spread of 0.08 eV. By axis, it is first reached at 3.50 eV across c and 3.58 eV along c.", "Up to 10 eV, the mean ε₂, smoothed by 0.1 eV, has peaks of 4.4 at 5.4 eV and 8.0 at 8.1 eV.", "Sunlight (AM1.5G) offers 4.4 mA/cm² above the band gap of 2.66 eV, of which a film 500 nm thick on a mirror, with no reflection at its front, absorbs 0.6 by direct transitions. With only the radiative loss of a perfect absorber with that gap, a film's efficiency would be 1.2%. With so indirect a gap a real film also absorbs with a phonon's help, as silicon does, and could be far more efficient.", "Without the coupling, by the same functional and shift, absorption would reach 1 per μm at 3.83 eV, which is 0.77 eV above its band gap of 3.06 eV; the spread between polarisations would be 0.14 eV; the index at 589 nm would be 2.27; the Abbe number would be 21.8; a film's efficiency would be 0.5%.", "With an empty 5f shell, the real absorption can begin far under HSE06's gap. UO₃'s begins about 1 eV under it (Wei et al., Chem. Sci. 16, 6744, 2025), and uranyl salts absorb from 2.5 eV (Skrodzki et al., Sci. Rep. 8, 11629, 2018), though our HSE06 gives UO₂F₂ a gap of 5.0 eV. r²SCAN misplaces the f levels of uranium, so the transitions from or to them are unreliable.", "The remaining notes are on the crystal's structure and ground state.", "The crystal lies 13 meV per atom above another structure of this formula, one from our own calculations in space group Cmce."]}, "run_times": {"this_property": ["r²SCAN single point, 2 runs (7 atoms): 5 s (64 k-points) and 7 s (288 k-points) on 4 vCPUs (Intel Xeon).", "HSE06 single point with band energies (7 atoms, 64 k-points, bands at 4 k-points): 25 s on 16 vCPUs (Intel Xeon Platinum 8488C).", "r²SCAN+SOC single point with band energies (7 atoms, 64 k-points, with a search for the band edges over many further k-points): 9 s on 16 vCPUs (Intel Xeon).", "r²SCAN+SOC single point with independent-particle optics (7 atoms, 147 k-points, 18,375-point k-mesh for the optics, 78 empty bands): 11 min on 32 vCPUs (AMD EPYC).", "r²SCAN single point with independent-particle optics (7 atoms, 147 k-points, 18,375-point k-mesh for the optics, 71 bands): 87 s on 16 vCPUs (Intel Xeon).", "r²SCAN single point with independent-particle optics (7 atoms, 147 k-points, 71 bands, k·p interpolation between the k-points): 22 s on 4 vCPUs (Intel Xeon).", "Together these used 6.7 vCPU-hours."]}}